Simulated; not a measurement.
{"material": "amorphous Hf₅₂Si₃₂La₁₆ oxide", "nominal_atomic_percent": {"Hf": 17.81, "La": 5.48, "O": 65.75, "Si": 10.96}, "how_its_cells_were_made": "The learned potential PET-MAD-S 1.6 cooled 6 melts of about 101 atoms (starting temperature 4200 to 4400 K) at 92 to 98 K/ps, with its pressure corrected to DFT's, to 45% of their starting temperature, and then to 300 K in a few ps. VASP, in r²SCAN+rVV10 without spin, then relaxed each glass's atoms and volume at 0 K. Springs kept the hot anions from pairing. So fast a quench leaves more disorder than a real glass has, and the composition may really crystallise or unmix.", "cell": "Number 6 of 6. One cell's values scatter about the glass's.", "atoms_in_the_cell": {"Hf": 18, "La": 6, "O": 67, "Si": 11}, "structure": {"method": "A learned potential's quench, last relaxed in r²SCAN+rVV10 by our DFT code.", "cubic_cell_side_angstrom": 10.951, "positions_angstrom": {"Hf": [[10.15, 3.87, 4.42], [6.48, 6.72, 9.28], [7.33, 3.17, 7.46], [10.44, 5.59, 1.68], [10.48, 7.13, 9.78], [7.65, 9.79, 3.4], [10.28, 7.71, 4.66], [4.89, 4.06, 10.47], [2.14, 1.92, 4.32], [6.66, 7.26, 6.25], [4.71, 5.93, 2.73], [4.56, 9.14, 4.59], [2.97, 6.72, 10.01], [6.27, 1.13, 9.91], [2.15, 3.89, 1.35], [5.0, 8.91, 0.75], [2.01, 7.7, 2.04], [4.47, 9.31, 7.83]], "La": [[9.56, 1.96, 1.17], [3.84, 1.81, 7.43], [2.48, 5.82, 6.15], [9.35, 10.88, 8.92], [4.9, 1.2, 2.25], [0.9, 3.86, 8.87]], "O": [[0.98, 9.37, 2.56], [2.86, 2.54, 2.58], [0.89, 2.68, 0.24], [1.86, 1.13, 6.2], [9.0, 5.39, 3.39], [9.21, 0.29, 2.86], [6.67, 4.95, 10.6], [0.03, 3.8, 2.51], [0.12, 5.36, 10.71], [3.51, 7.49, 3.64], [2.46, 9.31, 7.78], [8.86, 7.09, 6.21], [3.18, 9.38, 1.54], [8.03, 9.45, 1.53], [6.13, 3.2, 3.81], [9.08, 8.79, 10.06], [1.35, 7.62, 0.05], [6.82, 0.76, 3.63], [3.15, 10.88, 3.54], [0.92, 8.15, 5.91], [5.0, 0.07, 8.66], [5.44, 10.75, 0.34], [2.83, 4.51, 10.44], [2.24, 0.56, 0.96], [6.6, 6.29, 2.18], [8.1, 0.88, 10.73], [5.57, 2.9, 8.91], [7.61, 2.08, 5.79], [1.77, 5.65, 1.99], [4.12, 4.84, 4.44], [10.38, 5.77, 8.09], [10.41, 1.27, 5.18], [5.55, 3.63, 6.43], [4.33, 10.38, 6.09], [0.1, 10.44, 7.01], [2.32, 1.58, 9.36], [8.96, 4.27, 6.3], [6.75, 7.93, 0.02], [1.98, 6.39, 8.4], [3.96, 7.0, 1.1], [4.23, 8.37, 9.79], [4.29, 4.4, 1.56], [0.01, 0.45, 10.49], [8.51, 6.23, 9.74], [4.58, 7.69, 6.18], [6.9, 5.74, 7.57], [0.19, 7.06, 3.04], [10.66, 1.95, 7.76], [8.51, 3.63, 9.16], [4.03, 2.23, 4.96], [9.89, 9.7, 4.6], [2.56, 3.89, 7.29], [8.7, 2.74, 3.5], [4.71, 5.82, 9.33], [6.6, 6.04, 4.62], [0.01, 8.49, 8.43], [1.09, 3.48, 4.87], [5.62, 9.43, 2.77], [8.93, 4.29, 0.78], [6.58, 9.02, 5.08], [9.37, 7.19, 0.96], [10.79, 5.71, 5.47], [7.49, 1.29, 8.22], [8.38, 7.79, 3.63], [0.81, 0.71, 3.18], [5.58, 2.38, 0.43], [6.38, 8.34, 8.02]], "Si": [[9.64, 5.71, 6.69], [8.3, 8.33, 0.46], [8.26, 4.7, 10.33], [7.38, 2.17, 4.23], [10.38, 0.15, 3.93], [4.98, 3.56, 4.94], [2.1, 10.51, 2.28], [0.3, 1.05, 6.6], [7.65, 6.33, 3.41], [1.43, 1.19, 10.64], [0.97, 9.05, 7.28]]}}, "density": {"method": "The volume that VASP's r²SCAN+rVV10 gave after the learned potential's quench.", "known_error": "It was 4% from the measured density (root mean square) in 45 oxide glasses and dense films.", "g_per_cm3": 6.86}, "thermal_conductivity": {"method": "Calculated by the harmonic theory of Allen and Feldman, in r²SCAN+rVV10 without spin, by our plane-wave PAW DFT code. That relaxed the cell's atoms again at its volume, to 0.003 eV/Å, and found its force constants by perturbation theory, at 500 eV and Γ. They were interpolated to 4×4×4 wavevectors, with the long-ranged forces of the Born charges. A mode's diffusivity sums its couplings to the others by the heat flux, and we gave that sum's delta function a Gaussian's standard deviation of 1.2 meV, which is four spacings of the lower half of the modes. The modes have Bose–Einstein statistics, and the structure is frozen at every temperature. Anharmonicity, the long free paths of sound waves, any electrons' heat and a film's interfaces are left out.", "known_error": "It usually reads low, and it failed its check on films. For about 55 bulk oxide glasses at room temperature, it gave a median 0.8 of the measured value, and 0.65 to 1.1 for eight in ten. About a quarter of those were measured as diffusivities, which we multiplied by our own heat capacities. For 19 oxide and nitride films the median was 0.8 too, but that range was 0.5 to 1.6, and it predicted the changes between one laboratory's films no better than assuming none. In–Zn and In–Ga–Zn oxides read 0.45 to 0.75, and no oxide of Hf or Zr could be checked. Other temperatures are nearly unchecked, and the cold values can be much lower still, as Si₃N₄'s was at 100 K.", "at_300_k_w_per_m_k": 0.694, "along_x_y_and_z_at_300_k_w_per_m_k": [0.654, 0.681, 0.746], "by_temperature_w_per_m_k": {"100 K": 0.346, "150 K": 0.476, "200 K": 0.573, "250 K": 0.643, "300 K": 0.694, "400 K": 0.759, "500 K": 0.797, "600 K": 0.82}}, "dielectric_response": {"method": "Perturbation theory in r²SCAN+rVV10 by our DFT code, on a shifted 2×2×2 mesh, with the ions' part from the harmonic modes at Γ. One soft mode can dominate that part in a cell.", "known_error": "These weren't themselves checked against measurements. In 356 oxide cells both constants were a median 2% above those of a method in VASP, whose static constant erred by about 25% against measured oxides. That one was 1.6 to 1.8 times too high for five of nine films with much La or Zr, and only 0.4 to 0.6 of the four highest measured constants, those of Nb₂O₅, SrTa₂O₆, LaLuO₃ and a bismuth borate.", "electronic_dielectric_constant": 3.71, "static_dielectric_constant": 16.4, "mean_born_charges_e": {"Hf": 4.84, "La": 4.18, "O": -2.25, "Si": 3.48}}, "run_times": ["r²SCAN+rVV10 relaxation, perturbation theory with a field and Allen–Feldman sums in our DFT code (102 atoms): 732 s on 16 vCPUs (AMD EPYC)."]}